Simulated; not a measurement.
{"formula": "RbTlAgF6", "space_group": "C2", "property": "band gap", "method": {"name": "HSE06, without phonons or spin–orbit coupling, but for the values that name the coupling", "program": "dft", "known_error": "We have no test on such magnets, and in our tests on 44 magnetic insulators of 3d metals HSE06 missed the measured gap by 0.7 eV on average."}, "notes": ["The least direct gap is taken within one spin.", "That is with the moments along c, and is only an estimate, since a magnet's band edges may be other states in the two methods.", "Coordinates of k are in the reciprocal axes of the conventional cell.", "The remaining notes are on the crystal's structure and ground state.", "r²SCAN can choose the wrong magnetic order, or give one to a crystal that really has none."], "caution": "The crystal's structure or ground state is in some doubt; see the notes after the results.", "structure": {"cell": {"a": 6.139, "b": 9.863, "c": 5.916, "beta": 92.45}, "sites": [["Rb", "2a", 0, 0, 0], ["Tl", "2b", 0, 0.664, 0.5], ["Ag", "2b", 0, 0.3225, 0.5], ["F", "4c", 0.1398, 0.4866, 0.6841], ["F", "4c", 0.1681, 0.7934, 0.7313], ["F", "4c", 0.1881, 0.1749, 0.6804]], "relaxed_in": "r²SCAN", "starting_structure": "a calculated one from the Alexandria database"}, "values": {"band_gap_eV": 3.1, "gap_type": "indirect", "valence_top_at": "zone-boundary point k = (0, 0, 0.5)", "conduction_bottom_at": "zone-boundary point k = (0, 1, 0.5)", "least_direct_gap_eV": 3.13, "least_direct_gap_at": "zone-boundary point k = (0, 1, 0.5)", "band_gap_with_spin_orbit_eV": 3.09, "sizes_of_the_largest_moments_within_atomic_spheres_μB": {"Ag": 0.63}}, "ground_state": {"method": "r²SCAN", "program": "dft", "energy_above_hull_meV_per_atom": 59, "band_gap_eV": 1.29, "band_gap_with_spin_orbit_eV": 1.28, "magnetic_order": "ferromagnetic", "kind_of_order_is_decided_in_this_method": false}, "notes_on_the_results": {"notes": ["Both edges belong to the minority spin.", "The gap with spin–orbit coupling is HSE06's, less the 0.01 eV that the coupling takes from the gap in r²SCAN on this structure.", "The remaining notes are on the crystal's structure and ground state.", "The magnetic order is undecided, since the lowest states are too close to rank with confidence."]}, "run_times": {"this_property": ["HSE06 single point with band energies (9 atoms, 45 k-points, bands at 5 k-points, spin-polarised): 34 s on 16 vCPUs (Intel Xeon)."]}}